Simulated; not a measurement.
{"formula": "Ca4Fe9O17", "space_group": "P1", "property": "a calculation that gave no result", "of": {"calculation": "a switching path"}, "method": {"name": "a switching path, for the crystal as relaxed in r²SCAN+U (U = 2.5 eV on Fe)", "program": "The DFT code for the ground state"}, "notes": ["The remaining notes are on the crystal's structure and ground state.", "In our tests on oxides, the gap in r²SCAN with a U missed measured ones by 0.5 eV on average, and was about as often too wide as too narrow.", "r²SCAN+U can choose the wrong magnetic order, or give one to a crystal that really has none.", "With a U, an order of the d orbitals can distort a crystal far more than it really does."], "caution": "The crystal's structure or ground state is in some doubt; see the notes after the results.", "structure": {"cell": {"a": 6.036, "b": 6.038, "c": 11.392, "alpha": 82.4, "beta": 89.9, "gamma": 60.07}, "sites": [["Ca", "1a", 0, 0, 0], ["Ca", "1a", 0.0794, 0.8406, 0.4937], ["Ca", "1a", 0.3329, 0.331, 0.0071], ["Ca", "1a", 0.7455, 0.5092, 0.4846], ["Fe", "1a", 0.0385, 0.2578, 0.2459], ["Fe", "1a", 0.2862, 0.9203, 0.7462], ["Fe", "1a", 0.2927, 0.4219, 0.7382], ["Fe", "1a", 0.3723, 0.5841, 0.2467], ["Fe", "1a", 0.4103, 0.179, 0.4743], ["Fe", "1a", 0.6654, 0.6634, 0.0179], ["Fe", "1a", 0.7038, 0.9209, 0.2451], ["Fe", "1a", 0.791, 0.92, 0.7468], ["Fe", "1a", 0.7944, 0.4182, 0.7546], ["O", "1a", 0.0118, 0.9491, 0.2449], ["O", "1a", 0.1153, 0.186, 0.4231], ["O", "1a", 0.1334, 0.7206, 0.8405], ["O", "1a", 0.1475, 0.2138, 0.8414], ["O", "1a", 0.3681, 0.2342, 0.2232], ["O", "1a", 0.3803, 0.6508, 0.0716], ["O", "1a", 0.3917, 0.4931, 0.4217], ["O", "1a", 0.4425, 0.1172, 0.6479], ["O", "1a", 0.4417, 0.6257, 0.6518], ["O", "1a", 0.6364, 0.2287, 0.841], ["O", "1a", 0.6376, 0.7239, 0.8447], ["O", "1a", 0.6866, 0.9316, 0.069], ["O", "1a", 0.7005, 0.9065, 0.4246], ["O", "1a", 0.7276, 0.5809, 0.2706], ["O", "1a", 0.9342, 0.1198, 0.6529], ["O", "1a", 0.9456, 0.6111, 0.6527], ["O", "1a", 0.9621, 0.3521, 0.0687]], "relaxed_in": "r²SCAN+U (U = 2.5 eV on Fe)", "starting_structure": "a calculated one from the Materials Project"}, "ground_state": {"method": "r²SCAN+U", "program": "dft", "energy_above_hull_meV_per_atom": 13, "magnetic_order": "antiferromagnetic", "kind_of_order_is_decided_in_this_method": false}, "notes_on_the_results": {"notes": ["The polarisation would be the change from a reference, a non-polar structure halfway to the reversed crystal, and each one that DFT was given couldn't be relaxed, or changed too far as it relaxed.", "The remaining notes are on the crystal's structure and ground state.", "The crystal's relaxation began in space group C2 with 30 atoms in the primitive cell, and didn't keep that symmetry.", "The magnetic order is undecided, since the lowest states are too close to rank with confidence."]}, "run_times": {"this_calculation": ["r²SCAN+U relaxation, 4 runs (60 atoms, spin-polarised): from 86 s (30 k-points, 2 steps) to 16 min (36 k-points, 12 steps) on 16 vCPUs (AMD EPYC), summing to 29 min.", "r²SCAN+U single point, 2 runs (60 atoms, 60 k-points, spin-polarised): 3.4 to 3.7 min each on 16 vCPUs (AMD EPYC).", "Together these used 9.7 vCPU-hours."]}}